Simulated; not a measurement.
{"property": "XPS core-level shifts at a defect", "host": "monoclinic ZrO₂", "formula": "ZrO2", "space_group": "P2_1/c", "defect": "Cl on a site of O next to La on a site of Zr", "symbol": "Cl_O–La_Zr(0)", "charge": 0, "series": ["Core-level shifts of Cl in monoclinic ZrO₂", "Core-level shifts of the host's atoms around a guest on a site of O next to La on a site of Zr in monoclinic ZrO₂"], "method": "Every value is calculated by DFT, and not measured, in the plane-wave PAW program VASP 6.6.1. The cell has 144 sites, on a lattice from r²SCAN in our DFT code, with one mean-value k-point, a cutoff of 410 eV and the PAW files Cl_GW, La, O and Zr_sv. The start is the lowest state of this charge in an earlier search of many sites, shapes and spins, in r²SCAN and HSE06. Its relaxation is in the meta-GGA r²SCAN, as a closed shell. That state's bonds, charges and core levels are used to choose at most three atoms, within 5.5 Å of the defect. On that structure, r²SCAN, the screened hybrid HSE06 and the GGA PBEsol give each one's binding energy as the difference of two total energies (ΔSCF), without and with a whole core hole. Its electron leaves the cell, the valence electrons relax, and the atoms and the other core electrons are held. The hole has no spin, and there is no spin–orbit coupling. Such an energy holds a constant of the PAW file, so only its shift is given, from a reference in the same supercell. Our own code aligns each cell with the perfect one by its far atoms' core levels, and takes out the potential of a charged defect's images, as Kumagai and Oba's point charges (Phys. Rev. B 89, 195205) in the crystal's calculated static permittivity. Bader charges are from critic2, with the smooth valence density summed in the whole density's basins, so they can differ from all-electron ones. The warm-ups start from neutral atoms' density, which in a charged cell draws a harmless warning from VASP's mixer (BRMIX).", "definitions": "A positive shift is to a higher binding energy. It's that between two peaks of one sample, with one Fermi level, in the limit of few defects. A defect that moves the Fermi level also moves all the peaks together, which isn't counted. A charged defect's own potential is counted, with no screening by free carriers or by a nearby defect of the other sign. The initial-state part is from the Kohn–Sham core level in the ground state, and the screening part is the rest, which is negative where the electrons screen the hole better than at the reference. The final state is the one that an SCF with a closed shell reached, and there are no satellites, widths or intensities. Few atoms lie beside a dilute defect, so a shift doesn't show that its peak could be seen. A small v is a vacancy.", "lab_check": "This method missed its lab check, whose mark was a mean miss of 25%. On 36 shifts of a host's atom with one or two known bonds changed, r²SCAN's mean miss was 0.63 eV, or 56% of the measured shifts' mean size (59% in HSE06 and 52% in PBEsol). Of the 34 that were measured at 0.3 eV or more, it gave 33 the right sign and 1 almost no shift, but it gave the smaller shift of Si–H in silicon the wrong sign. All are lines of O, C, Si, Ge or As, so no metal's line was checked, and none was measured at a lone defect in a bulk crystal. They are of the same bond at a surface, at an interface or in a film, where its strain, screening and charge differ. Our shift was too large in 13 of the 14 where our defect was charged (mostly O–H), and too small in 15 of the 22 where it was neutral. On 6 shifts between two forms of a guest, mostly in heavily doped or implanted samples, r²SCAN's mean miss was 2.55 eV (89%), with every sign right. Most of that miss is from two shifts in SiO₂ between forms of opposite charge, which it made about 2.5 times too large.", "known_error": "In our tests in r²SCAN, a cell about twice as large moved 35 shifts at 16 charged defects by a mean 0.02 eV (1.5% of their mean size) and at most 0.08, and 12 shifts at 6 neutral ones by a mean 0.04 eV (6%) and at most 0.15, at a deep defect in silicon. A cutoff of 600 eV with harder PAW files for the light elements moved 20 shifts by a mean 0.01 eV (0.7%). Like atoms' core levels in the perfect cells differ by up to 0.04 eV, and mostly by under 0.01, so a shift of under 0.1 eV means little. Searching 61 defects again, with three times the random moves, found a lower state at 7 of their 183 stable charges (4%).", "notes": ["A list of an atom's neighbours stops at twelve or fourteen, and may skip mere contacts, so more atoms can lie within its range of lengths.", "La's own line isn't given, as charge that falls into its 4f shell splits that line."], "lines": [{"line": "Cl 2p", "atom": "Cl1", "which": "the defect's own Cl", "neighbours_in_r²SCAN": "3 Zr at 2.46 to 3.00 Å, 10 O at 2.60 to 3.13 Å and 1 La at 2.80 Å", "Bader_charge_in_r²SCAN_e": -0.7, "against": "the line of Cl_O(+1) in the same crystal", "shift_eV": {"r²SCAN": -0.29, "HSE06": -0.3, "PBEsol": -0.28}, "agreement_between_methods": "The three methods agree on the sign. They span 0.02 eV, or 7% of their mean size.", "parts_in_r²SCAN_eV": {"initial_state": -0.29, "screening": 0.0}, "alignment_and_images_included_in_r²SCAN_eV": -0.09, "reference_sites_in_r²SCAN": [{"neighbours": "5 Zr at 2.43 to 3.29 Å and 9 O at 2.64 to 3.04 Å", "Bader_charge_e": -0.68}]}, {"line": "Zr 3d", "atom": "Zr8", "which": "the Zr whose bonds the defect changes most, or one of several such, which is on or near a site of its own, 2.5 Å from the nearest part of the defect", "neighbours_in_r²SCAN": "6 O at 2.05 to 2.30 Å and 1 Cl at 2.46 Å", "Bader_charge_in_r²SCAN_e": 2.6, "against": "the line of Zr in the perfect crystal", "shift_eV": {"r²SCAN": 0.02, "HSE06": 0.03, "PBEsol": 0.0}, "agreement_between_methods": "The three methods agree that it's within 0.1 eV of zero. They span 0.03 eV.", "parts_in_r²SCAN_eV": {"initial_state": 0.09, "screening": -0.07}, "alignment_and_images_included_in_r²SCAN_eV": 0.13, "reference_sites_in_r²SCAN": [{"neighbours": "7 O at 2.05 to 2.27 Å", "Bader_charge_e": 2.66}]}, {"line": "O 1s", "atom": "O3", "which": "the O whose bonds the defect changes most, or one of several such, which is on or near a site of its own, 2.2 Å from the nearest part of the defect", "neighbours_in_r²SCAN": "2 Zr at 1.98 to 2.14 Å and 1 La at 2.25 Å", "Bader_charge_in_r²SCAN_e": -1.29, "against": "the line of O on the same kind of site in the perfect crystal", "shift_eV": {"r²SCAN": -0.27, "HSE06": -0.29, "PBEsol": -0.26}, "shift_from_the_mean_line_of_all_its_sites_eV": {"r²SCAN": -0.5, "HSE06": -0.54, "PBEsol": -0.48}, "agreement_between_methods": "The three methods agree on the sign. They span 0.03 eV, or 11% of their mean size.", "parts_in_r²SCAN_eV": {"initial_state": -0.28, "screening": 0.01}, "alignment_and_images_included_in_r²SCAN_eV": 0.13, "reference_sites_in_r²SCAN": [{"share": 0.5, "neighbours": "4 Zr at 2.15 to 2.27 Å", "Bader_charge_e": -1.36, "shift_from_the_mean_eV": 0.22}, {"is_this_atom's": true, "share": 0.5, "neighbours": "3 Zr at 2.05 to 2.16 Å", "Bader_charge_e": -1.3, "shift_from_the_mean_eV": -0.22}]}], "structure_in_r²SCAN": {"shape": "One Cl lies 0.85 Å from a 3-fold site of O, with 3 Zr at 2.46 to 3.00 Å, 8 O at 2.60 to 3.01 Å and 1 La at 2.80 Å. One La lies on a 7-fold site of Zr, with 6 O at 2.25 to 2.48 Å and 1 Cl at 2.80 Å. Those two atoms are 2.80 Å apart. The site of O that holds Cl is of kind 2 of 2, which has 3 Zr at 2.05 to 2.16 Å in the perfect crystal.", "largest_force_eV_per_Å": 0.02, "triplet_above_the_closed_shell_at_this_structure_and_k_point_eV": 4.23, "nearest_and_most_shifted_atoms": {"columns": "atom, x, y and z (Å from the defect's middle), Bader charge (e), and initial-state shift (eV; Cl 2p, O 1s and Zr 3d) from its own site in the perfect crystal, or for one of the defect's own atoms from its reference", "rows": ["Cl1 -0.239 0.185 -1.366 -0.70 -0.29", "La2 0.239 -0.184 1.366 +2.13 –", "O3 -0.890 1.669 1.960 -1.29 -0.28", "O4 -1.739 -1.167 0.866 -1.30 -0.14", "O5 1.103 -1.699 2.827 -1.34 -0.13", "O6 1.520 1.044 3.011 -1.35 -0.27", "O7 1.509 -1.763 0.008 -1.34 -0.15", "Zr8 0.937 2.342 -1.465 +2.60 +0.09", "O9 1.920 1.188 0.160 -1.35 -0.19", "Zr10 -2.540 -0.663 -0.976 +2.58 +0.00", "O11 -1.193 -2.224 -1.580 -1.30 -0.08", "O12 0.174 1.723 -3.543 -1.30 -0.16", "O13 -2.880 0.930 -2.375 -1.35 +0.07", "O14 2.382 1.017 -2.421 -1.35 -0.05", "O15 1.834 -1.539 -2.597 -1.35 -0.10", "Zr16 1.169 -0.034 -4.003 +2.65 +0.04", "O17 -0.968 3.091 -1.595 -1.31 +0.19", "O18 -3.453 -1.610 -2.604 -1.35 +0.20", "O19 3.388 -2.006 3.622 -1.30 -0.18", "O20 1.900 3.746 -2.611 -1.34 +0.41", "Zr21 -4.512 -3.204 -1.385 +2.65 -0.18"]}, "references": {"Cl_O(+1)": "One Cl lies 0.68 Å from a 3-fold site of O, with 3 Zr at 2.43 to 2.63 Å and 9 O at 2.64 to 3.04 Å. The site of O that holds Cl is of kind 2 of 2, which has 3 Zr at 2.05 to 2.16 Å in the perfect crystal."}, "primitive_cell_Å": ["5.1534 0.0000 -0.0098", "0.0000 5.2249 0.0000", "-0.8617 0.0000 5.2606"], "supercell_matrix": [[-1, -2, -1], [1, -2, 1], [-2, 1, 1]], "nearest_image_Å": 12.5}, "run_times": ["r²SCAN relaxation in VASP, with core levels and a triplet's single point, 2 runs (144 atoms): 1,790 to 2,804 s each on 16 vCPUs (AMD EPYC).", "r²SCAN relaxation of the perfect cell in VASP, with core levels and Bader charges (144 atoms): 405 s on 16 vCPUs (AMD EPYC).", "r²SCAN single point in VASP, and its Bader charges in critic2, 3 runs (144 atoms): 312 to 341 s each on 16 vCPUs (AMD EPYC).", "r²SCAN single points without a core hole and with each, in VASP, from a semilocal warm-up, 4 runs (144 atoms): 319 to 1,285 s each on 16 vCPUs (AMD EPYC, Intel Xeon).", "HSE06 single point without a core hole, in VASP, from a semilocal warm-up, 3 runs (144 atoms): 642 to 1,803 s each on 16 vCPUs (AMD EPYC, Intel Xeon).", "HSE06 single point with a core hole, in VASP, from a semilocal warm-up, 7 runs (144 atoms): 1,145 to 2,109 s each on 16 vCPUs (AMD EPYC, Intel Xeon).", "PBEsol single points without a core hole and with each, in VASP, from a semilocal warm-up, 4 runs (144 atoms): 167 to 596 s each on 16 vCPUs (AMD EPYC, Intel Xeon).", "PBEsol single point without a core hole, in VASP, from a semilocal warm-up (144 atoms): 140 s on 16 vCPUs (AMD EPYC)."]}